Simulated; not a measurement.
{"formula": "C12H9BrCl3NO", "space_group": "P-1", "property": "orbital make-up of the electronic states", "method": {"name": "r²SCAN+rVV10, with Löwdin's projections of the states", "program": "our DFT code", "known_error": "In our tests on 61 crystals, our DFT code and VASP agreed within 0.05 eV on a centre and 1 point on a share nine times in ten, but another choice of orbitals often changes a share by 10 to 60% of itself, and typically moves a centre by 0.1 eV, or by 0.3 for an early metal's d and 0.7 for a metal's p."}, "notes": ["Our DFT code projects the states on free atoms' orbitals, made orthogonal by Löwdin's method, and our own script averages over energy, so counts and shares are approximate.", "A shell's centre is the mean energy of the middle 80% of its filled states, over all its element's atoms, and its marks are the means around their 10% and 90% points. Its count includes its share of the bonds, so a formally empty shell has one too.", "Energies are from the valence-band top, and states are counted down to −12 eV. A shell may have gaps between its marks, so its centre is a mean and needn't be a level. Weight in a distant band can pull a mark far out, and the centre too.", "The shares of the highest filled and the lowest empty state are means over any states that are degenerate with them. Those within 0.3 eV can differ, since a flatter band nearby can outweigh that state.", "The rest of the states lies in shells that aren't named, such as most elements' outer s, or in no orbital, as between the atoms.", "These states are calculated without spin–orbit coupling, which would split Br 4p.", "The remaining notes are on the crystal's structure and ground state.", "In a crystal of molecules, the gap in r²SCAN+rVV10 was typically 35 to 45% narrower than by G₀W₀ in our tests."], "caution": "Some of these results are doubtful; see the notes after them.", "values": {"filled_shells": {"C 2p": {"electrons_per_atom": 2.7, "centre_eV": -5.08, "lower_mark_eV": -9.6, "upper_mark_eV": -0.8}, "H 1s": {"electrons_per_atom": 0.6, "centre_eV": -6.4, "lower_mark_eV": -10.0, "upper_mark_eV": -3.5}, "O 2p": {"electrons_per_atom": 4.7, "centre_eV": -5.0, "lower_mark_eV": -9.6, "upper_mark_eV": -1.3}, "N 2p": {"electrons_per_atom": 4.0, "centre_eV": -5.7, "lower_mark_eV": -8.9, "upper_mark_eV": -1.0}, "Br 4p": {"electrons_per_atom": 5.0, "centre_eV": -2.5, "lower_mark_eV": -5.6, "upper_mark_eV": -1.2}, "Cl 3p": {"electrons_per_atom": 5.0, "centre_eV": -3.64, "lower_mark_eV": -7.0, "upper_mark_eV": -1.8}}, "shares_within_0.3_eV_of_the_valence_band_top_percent": {"C 2p": 61, "N 2p": 12, "Br 4p": 11, "O 2p": 7, "Cl 3p": 6, "H 1s": 1, "the rest": 2}, "shares_within_0.3_eV_of_the_conduction_band_bottom_percent": {"C 2p": 72, "Cl 3p": 10, "H 1s": 2, "Br 4p": 1, "the rest": 15}, "shares_of_the_highest_filled_state_percent": {"C 2p": 58, "Br 4p": 22, "N 2p": 15, "O 2p": 2, "H 1s": 1, "Cl 3p": 1, "the rest": 2}, "shares_of_the_lowest_empty_state_percent": {"C 2p": 82, "Cl 3p": 3, "Br 4p": 2, "H 1s": 2, "the rest": 11}}, "structure": {"cell": {"a": 6.91, "b": 9.262, "c": 11.02, "alpha": 83.46, "beta": 78.85, "gamma": 76.89}, "sites": [["C", "2i", 0.041, 0.101, 0.2206], ["C", "2i", 0.0558, 0.2155, 0.1274], ["C", "2i", 0.0744, 0.7538, 0.9582], ["C", "2i", 0.104, 0.9838, 0.7739], ["C", "2i", 0.1452, 0.6618, 0.4837], ["C", "2i", 0.1472, 0.5814, 0.5985], ["C", "2i", 0.2171, 0.8397, 0.9509], ["C", "2i", 0.2324, 0.9552, 0.8602], ["C", "2i", 0.2443, 0.5934, 0.3759], ["C", "2i", 0.2457, 0.4335, 0.604], ["C", "2i", 0.3429, 0.4459, 0.3836], ["C", "2i", 0.3457, 0.3621, 0.4974], ["H", "2i", 0.027, 0.1595, 0.4456], ["H", "2i", 0.0648, 0.6637, 0.0294], ["H", "2i", 0.074, 0.6326, 0.6836], ["H", "2i", 0.1158, 0.0729, 0.7018], ["H", "2i", 0.1695, 0.2811, 0.1215], ["H", "2i", 0.1846, 0.97, 0.351], ["H", "2i", 0.2429, 0.6553, 0.2865], ["H", "2i", 0.2937, 0.111, 0.2866], ["H", "2i", 0.3439, 0.0218, 0.8563], ["O", "2i", 0.0502, 0.805, 0.4723], ["N", "2i", 0.1616, 0.0767, 0.3135], ["Br", "2i", 0.4016, 0.7933, 0.0647], ["Cl", "2i", 0.2397, 0.3378, 0.7481], ["Cl", "2i", 0.4641, 0.365, 0.248], ["Cl", "2i", 0.4667, 0.1781, 0.5055]], "relaxed_in": "r²SCAN+rVV10", "starting_structure": "a measured one from the Crystallography Open Database"}, "ground_state": {"method": "r²SCAN+rVV10", "program": "our DFT code", "energy_above_hull_meV_per_atom": 266, "magnetic_order": "none"}, "notes_on_the_results": {"notes": ["What a shell has below the lowest energy that is counted, as in the 2s bands of N, O and F, is left out, so its count can be short. That limit may run through a band here, so the marks and centres of H 1s may depend on it."]}, "run_times": {"this_property": ["Our DFT code, r²SCAN+rVV10 single point with density of states (54 atoms, 36 k-points, 378-point k-mesh for the density of states): 3.4 min on 16 vCPUs (Intel Xeon)."]}}